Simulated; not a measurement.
{"formula": "CrPd12Cu3", "space_group": "P4/mmm", "property": "relaxed structure and formation energy", "method": {"name": "r²SCAN", "program": "dft", "known_error": "On magnetic metals in our tests, it missed measured formation enthalpies by 0.08 eV per atom and volumes by 2% on average. Its competing phases and elements may have used any of our builds. Put on one zero, their energies agreed within 0.13 meV per atom in nine of ten, but about one magnetic run in fifty ended in another state."}, "notes": ["A learned potential took the relaxation's first steps, and DFT finished it. No distortion of lower symmetry was looked for, except any that an order of spins or orbitals brings, so the crystal may be unstable against one.", "The hull is built from a list of measured and predicted phases of these elements, in the same method. Most of those were relaxed by a learned potential and then loosely by DFT, which in a few left the potential's cell as it was.", "In our tests the cohesive energies of 22 transition metals missed by 0.4 eV per atom on average, and a compound carries its elements' errors in proportion.", "The states at the Fermi level are averaged over about 0.1 eV.", "A label such as Pd1 counts that element's sites, in the structure's order.", "The formation energy is relative to antiferromagnetic bcc Cr, fcc Pd (ferromagnetic in r²SCAN, unlike the real metal; the moments lower that metal by about 10 meV per Pd atom) and fcc Cu.", "Our list of phases has no other structure of this formula, so none was compared.", "r²SCAN puts the magnetic metals Cr, Fe and Co too low in energy beside many of their compounds, so one that has been made can seem unstable, most of all where that element is among its competing phases. In our tests, the formation energies of CoSb, Co₂P, Zr₂Co, HfCo₂, FeGe, FeSi and Cr₃Si lay about 0.1 to 0.2 eV per atom above measured ones, but those of Pt's alloys with Cr or Fe (CrPt₃, FePt, FePt₃ and Fe₃Pt) lay about as far below.", "r²SCAN can give a metal moments that are too large, or that the real one lacks, and can choose the wrong order."], "values": {"formation_energy_eV_per_atom": -0.084, "energy_above_hull_meV_per_atom": 6, "cohesive_energy_eV_per_atom": 4.11, "band_gap_eV": 0.0, "states_at_fermi_level_per_eV_per_atom": 1.15, "unenhanced_sommerfeld_coefficient_mJ_per_K2_per_mol_of_atoms": 2.71, "density_g_per_cm3": 11.05, "volume_Å3_per_atom": 14.28, "magnetic_order": "antiferromagnetic", "kind_of_order_is_decided_in_this_method": true, "net_moment_μB_per_formula_unit": 0.0, "dimensions_of_bonding": 3, "is_polar": false, "nearest_neighbours_Å": {"Pd–Cu": 2.71, "Pd–Pd": 2.71, "Cr–Pd": 2.72}, "neighbours": {"Cr": "12 Pd (4 at 2.72 and 8 at 2.75 Å) [cuboctahedron]", "Pd1": "4 Cr at 2.72 Å and 8 Pd at 2.75 Å [cuboctahedron]", "Pd2, Pd3 and Pd5": "8 Pd at 2.71 to 2.72 Å and 4 Cu at 2.71 to 2.72 Å [cuboctahedron]", "Pd4": "8 Pd (6 at 2.72 and 2 at 2.75 Å), 2 Cu at 2.73 Å and 2 Cr at 2.75 Å [cuboctahedron]", "Cu1 and Cu2": "12 Pd at 2.71 to 2.73 Å [cuboctahedron]"}, "shortest_distances_of_other_pairs_Å": {"Cu–Cu": 3.81, "Cr–Cr": 3.85, "Cr–Cu": 3.89}, "lowest_mixture_of_other_formulas": [{"formula": "CrPd8", "space_group": "I4/mmm", "share_of_atoms": 0.562, "formation_energy_eV_per_atom": -0.078, "structure_is_from": "OQMD"}, {"formula": "PdCu", "space_group": "Pm-3m", "share_of_atoms": 0.375, "formation_energy_eV_per_atom": -0.124, "structure_is_from": "the Materials Project"}, {"formula": "Pd", "share_of_atoms": 0.062}], "energy_above_that_mixture_meV_per_atom": 6}, "structure": {"cell": {"a": 3.853, "c": 15.389}, "sites": [["Cr", "1a", 0, 0, 0], ["Pd", "1c", 0.5, 0.5, 0], ["Pd", "1d", 0.5, 0.5, 0.5], ["Pd", "2h", 0.5, 0.5, 0.2519], ["Pd", "4i", 0, 0.5, 0.1271], ["Pd", "4i", 0, 0.5, 0.3762], ["Cu", "1b", 0, 0, 0.5], ["Cu", "2g", 0, 0, 0.2525]], "relaxed_in": "r²SCAN", "before_relaxation": {"source": "a calculated one from the Alexandria database", "space_group": "P4/mmm", "cell": {"a": 3.894, "c": 15.55}, "sites": [["Cr", "1a", 0, 0, 0], ["Pd", "1c", 0.5, 0.5, 0], ["Pd", "1d", 0.5, 0.5, 0.5], ["Pd", "2h", 0.5, 0.5, 0.2509], ["Pd", "4i", 0, 0.5, 0.1254], ["Pd", "4i", 0, 0.5, 0.3758], ["Cu", "1b", 0, 0, 0.5], ["Cu", "2g", 0, 0, 0.2516]]}}, "run_times": {"relaxation_and_ground_state": ["The learned potential PET-OMat, first guess at the structure, which DFT may not use (16 atoms): 10 s on 4 vCPUs (AMD EPYC).", "r²SCAN single point, 3 runs (16 atoms, spin-polarised): from 16 s (36 k-points) to 33 s (196 k-points, light settings) on 4 vCPUs, summing to 81 s.", "r²SCAN single point, 8 runs (spin-polarised): from 24 s (32 atoms, 98 k-points, light settings) to 75 s (32 atoms, 400 k-points) on 16 vCPUs, summing to 5.2 min.", "r²SCAN relaxation, 3 runs (spin-polarised): from 31 s (16 atoms, 196 k-points, 5 steps) to 2.3 min (16 atoms, 864 k-points, 4 steps) on 16 vCPUs, summing to 4.5 min.", "r²SCAN single point with band energies (32 atoms, 400 k-points, bands at 65 k-points, spin-polarised): 1.8 min on 16 vCPUs (Intel Xeon).", "Together these used 3.2 vCPU-hours."]}}